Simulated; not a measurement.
{"formula": "W4PCl11", "space_group": "P1", "property": "magnetic ground state among collinear orders", "method": {"name": "r²SCAN+U+rVV10 (U = 3 eV on W)", "program": "dft", "known_error": "On oxides and halides with a U in our tests, it told rightly whether a magnet has a net moment or is an antiferromagnet in 158 of 184, missed measured ordered moments by 0.3 μB on average, and gave an order to 10 of 11 that really have none. Its competing phases and elements may have used one too. Put on one zero, their energies agreed within 0.13 meV per atom in nine of ten, but about one magnetic run in fifty ended in another state."}, "notes": ["The moments are spins alone, and a site's is that within a sphere whose radius is about 0.4 of its atom's shortest bond. That holds only a third to three quarters of a 4d or 5d ion's spin.", "A label such as W1 counts that element's sites, in the structure's order.", "The values with spin–orbit coupling rest on a further run, with no atom moved and the spins started along c. All the others leave it out.", "The magnetic orders were compared without spin–orbit coupling, which is strong on W, and can change which is lowest.", "With a U, an order of the d orbitals can distort a crystal far more than it really does."], "caution": "Some of these results are doubtful; see the notes after them.", "values": {"magnetic_order": "antiferromagnetic", "kind_of_order_is_decided_in_this_method": true, "net_moment_μB_per_formula_unit": 0.0, "site_moments_μB": {"W1": [1.74, -1.74], "W3": [1.7, -1.7], "W6": [1.76, -1.76], "W8": [1.74, -1.74], "W2": [1.74, -1.74], "W4": [0.8, -0.8], "W5": [1.71, -1.71], "W7": [1.75, -1.75], "P1": [0.03, -0.03], "Cl1": [0.04, -0.04]}, "with_spin_orbit": {"sizes_of_spin_moments_μB": {"W": {"from": 0.79, "to": 1.73}}}, "without_it_on_the_same_k_points": {"sizes_of_spin_moments_μB": {"W": {"from": 0.8, "to": 1.76}}}, "list_of_orders_from_another_structure_or_filling": [{"order": "the ground state's order (spins opposed in none of the W3–W4 pairs at 2.86 Å and all of the W5–W6 pairs at 2.86 Å)", "energy_meV_per_magnetic_atom": -344}, {"order": "spins opposed in all of the W3–W4 pairs at 2.86 Å, all of the W5–W6 pairs at 2.86 Å and all of the W6–W8 pairs at 3.58 Å", "energy_meV_per_magnetic_atom": -333}, {"order": "spins opposed in all of the W3–W4 pairs at 2.86 Å, all of the W5–W6 pairs at 2.86 Å and none of the W6–W8 pairs at 3.58 Å", "energy_meV_per_magnetic_atom": -329}, {"order": "parallel spins (0.4 to 1.7 μB on W)", "energy_meV_per_magnetic_atom": 0}]}, "structure": {"cell": {"a": 8.303, "b": 8.381, "c": 11.746, "alpha": 85.38, "beta": 85.39, "gamma": 78.63}, "sites": [["W", "1a", 0, 0, 0], ["W", "1a", 0.0026, 0.9951, 0.7504], ["W", "1a", 0.2446, 0.9053, 0.2444], ["W", "1a", 0.2574, 0.8904, 0.4873], ["W", "1a", 0.5747, 0.5735, 0.4886], ["W", "1a", 0.5844, 0.5601, 0.2455], ["W", "1a", 0.6728, 0.3253, 0.7499], ["W", "1a", 0.6778, 0.321, 0.0007], ["P", "1a", 0.3234, 0.653, 0.3714], ["P", "1a", 0.9246, 0.2457, 0.8618], ["Cl", "1a", 0.011, 0.9929, 0.3808], ["Cl", "1a", 0.0834, 0.7594, 0.1354], ["Cl", "1a", 0.0838, 0.4039, 0.8457], ["Cl", "1a", 0.089, 0.7542, 0.6321], ["Cl", "1a", 0.1668, 0.1433, 0.1053], ["Cl", "1a", 0.1692, 0.1322, 0.6062], ["Cl", "1a", 0.1725, 0.4861, 0.3891], ["Cl", "1a", 0.2394, 0.8994, 0.8683], ["Cl", "1a", 0.3993, 0.0607, 0.3495], ["Cl", "1a", 0.4288, 0.4127, 0.6321], ["Cl", "1a", 0.4349, 0.4031, 0.1369], ["Cl", "1a", 0.4904, 0.8056, 0.1174], ["Cl", "1a", 0.4983, 0.8144, 0.602], ["Cl", "1a", 0.5157, 0.1742, 0.8933], ["Cl", "1a", 0.5777, 0.5589, 0.8691], ["Cl", "1a", 0.6778, 0.3284, 0.3809], ["Cl", "1a", 0.7426, 0.7159, 0.3486], ["Cl", "1a", 0.7587, 0.0831, 0.6368], ["Cl", "1a", 0.7606, 0.0829, 0.1347], ["Cl", "1a", 0.8162, 0.4891, 0.6074], ["Cl", "1a", 0.824, 0.4846, 0.1064], ["Cl", "1a", 0.8504, 0.8391, 0.8939]], "relaxed_in": "r²SCAN+U+rVV10 (U = 3 eV on W)", "starting_structure": "a calculated one from the Materials Project"}, "ground_state": {"method": "r²SCAN+U+rVV10", "program": "dft", "energy_above_hull_meV_per_atom": 94}, "notes_on_the_results": {"notes": ["By their coarse meshes of k-points, the list's energies can be several meV off.", "The runs in the list of orders had another structure, spin state or filling of the orbitals than the ground state, so their energies don't measure the coupling of its spins.", "The crystal's structure is within 0.1 Å of space group Cm.", "The crystal's relaxation began in space group C2/m with 32 atoms in the primitive cell, and didn't keep that symmetry.", "Another structure of this formula, one from the Materials Project in space group Cmcm, lies 16 meV per atom below the crystal.", "Another structure of this formula, one from the Materials Project in space group C2/m, lies 14 meV per atom below the crystal.", "The lowest calculated mixture of competing phases rests on the fitted energy of W, with which that metal's compounds are usually off by 0.1 eV for each of its atoms, and seldom by over 0.3. Alloys and other metal-rich compounds of W are left out in r²SCAN+U+rVV10, and one of them might lower the mixture.", "Spins are opposed in all of the W5–W6 pairs at 2.86 Å and in all of the W1–W2 pairs at 2.93 Å.", "This is the lowest state found from 106 collinear starts. The list's distances and energies, per W, are from rougher runs with fewer k-points, on one structure close to the final one. With the two compared states relaxed and with the full k-points, this state lies 215 meV per W below the state whose large W spins are parallel. The list leaves out further states, from −325 up.", "Parallel spins gain 34 meV per W when they are relaxed from the opposed order's symmetrised structure and larger moments. That shifts atoms by up to 0.26 Å, and the gain includes any tilts or other moves that come with it. The comparison of the orders is with that state.", "The electrons with a U may settle in several states, and this is the lowest that a search found in this cell. The orbitals with a U have less symmetry than the starting structure, and the atoms were free to follow.", "A U works against bonds between atoms of Mo or W, and favours moments in their place. In our tests the U stretched the Mo–Mo pairs of four halides 0.6 to 0.7 Å beyond their measured lengths, which r²SCAN alone missed by 0.2 to 0.3. It stretched two other crystals' by 0.2, and left several as they were. In this crystal, atoms of Mo or W have moments, and their polyhedra share edges or faces. Not all such neighbours really bond. But if these do, their moments, their couplings and the gap may be false, and a form with shorter bonds may be more stable.", "The gap in r²SCAN+U+rVV10 may be too narrow, but a U on Mo or W can also open a gap in a crystal that is really a metal."]}}